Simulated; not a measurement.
{"formula": "Ca3Zr2TaN6", "space_group": "C2/m", "property": "orbital make-up of the electronic states", "method": {"name": "r²SCAN, with Löwdin's projections of the states", "program": "our DFT code", "known_error": "In our tests on 61 crystals, our DFT code and VASP agreed within 0.05 eV on a centre and 1 point on a share nine times in ten, but another choice of orbitals often changes a share by 10 to 60% of itself, and typically moves a centre by 0.1 eV, or by 0.3 for an early metal's d and 0.7 for a metal's p."}, "notes": ["Our DFT code projects the states on free atoms' orbitals, made orthogonal by Löwdin's method, and our own script averages over energy, so counts and shares are approximate.", "A shell's centre is the mean energy of the middle 80% of its filled states, over all its element's atoms, and its marks are the means around their 10% and 90% points. Its count includes its share of the bonds, so a formally empty shell has one too.", "What a shell has below the lowest energy that is counted, as in the 2s bands of N, O and F, is left out, so its count can be short.", "Energies are from the Fermi level, and states are counted down to −12 eV. A shell may have gaps between its marks, so its centre is a mean and needn't be a level. Weight in a distant band can pull a mark far out, and the centre too.", "Densities of states are of both spins, and are converged to about 5%, except beside narrow peaks and in dips. Those at the Fermi level are averaged over about 0.1 eV, so beside a steep edge they take in its tail.", "The rest of the states lies in shells that aren't named, such as most elements' outer s, or in no orbital, as between the atoms. Most metals' empty p shells aren't projected on, so their neighbours' counts and shares take in part of that weight.", "The empty d shell of Ca is projected on for the shares, and not for the counts.", "The d shell of Ca is wide enough to take in part of the neighbours' states, so its weight at the Fermi level can be too high.", "These states are calculated without spin–orbit coupling, which would split Ta 5d."], "structure": {"cell": {"a": 5.644, "b": 9.773, "c": 5.879, "beta": 108.7}, "sites": [["Ca", "2a", 0, 0, 0], ["Ca", "4g", 0, 0.3331, 0], ["Zr", "4h", 0, 0.1666, 0.5], ["Ta", "2d", 0, 0.5, 0.5], ["N", "4i", 0.2495, 0, 0.7129], ["N", "8j", 0.2317, 0.3393, 0.7131]], "relaxed_in": "r²SCAN", "starting_structure": "a calculated one from the Alexandria database"}, "values": {"filled_shells": {"Zr 4d": {"electrons_per_atom": 2.2, "centre_eV": -4.49, "lower_mark_eV": -6.0, "upper_mark_eV": -1.9}, "Ta 5d": {"electrons_per_atom": 2.8, "centre_eV": -4.96, "lower_mark_eV": -6.0, "upper_mark_eV": -2.6}, "N 2p": {"electrons_per_atom": 4.4, "centre_eV": -4.1, "lower_mark_eV": -5.7, "upper_mark_eV": -2.6}}, "states_at_the_fermi_level_per_eV_per_atom": 0.15, "mean_states_per_eV_per_atom_in_ranges_from_the_fermi_level": {"−1.5 to 0 eV": 0.056, "−0.3 to 0 eV": 0.13, "0 to 0.3 eV": 0.18, "0 to 1.5 eV": 0.3}, "shares_at_the_fermi_level_percent": {"Zr 4d": 34, "Ca 3d": 26, "Ta 5d": 19, "N 2p": 18, "the rest": 4}, "states_at_the_fermi_level_per_eV_per_atom_of_its_element": {"Ca 3d": 0.16, "Zr 4d": 0.31, "Ta 5d": 0.34, "N 2p": 0.056}}, "ground_state": {"method": "r²SCAN", "program": "our DFT code", "energy_above_hull_meV_per_atom": 0, "magnetic_order": "none"}, "notes_on_the_results": {"notes": ["Within 1.5 eV of the Fermi level the density of states, per eV and atom and averaged over about 0.1 eV, is highest (0.41) at +1.05 eV. Unaveraged, it is under 0.002, as in a gap or a very light band, from about −1.83 to −1.03 eV.", "The remaining notes are on the crystal's structure and ground state.", "The ground state's Fermi level lies about 1.1 eV above a gap of about 0.7 eV, with 1 electron between them for every 12 atoms."]}, "run_times": {"this_property": ["Our DFT code, r²SCAN single point with density of states, 2 runs (12 atoms, 448 k-points, 2,352-point k-mesh for the density of states): 37 to 43 s each on 16 vCPUs (AMD EPYC).", "Of these, the runs added for the analysis of the shells (methods run: r²SCAN) used 9.9 vCPU-minutes.", "Of these, the runs added for the analysis of the Fermi level (methods run: r²SCAN) used 11 vCPU-minutes.", "A calculation may also rest on runs that weren't added for it."]}}